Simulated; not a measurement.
{"material": "amorphous Al₀.₉Nb₀.₁O₁.₆ on 4H-SiC", "family": "amorphous insulators on GaN and silicon carbide", "design": {"channel": "4H-SiC", "host": "Al", "guest": "Nb", "share": 0.1, "nitrogen": 0}, "what": "one cell of amorphous Al₀.₉Nb₀.₁O₁.₆", "formula": "Al41Nb5O74", "method": "Quenched from the melt with the learned potential PET-MAD, which also gave the vibrations, and relaxed with its cell in r²SCAN (our DFT code). The gap with vibrations is from one snapshot, so its difference from the gap at rest is noisy. A gap is at Γ. It passes over one filled level for every 20 anions, and up to as many empty ones that are spread over fewer than ten atoms. The number of empty levels that are passed over is 4 in r²SCAN, 4 in HSE06, and in dielectric-dependent PBE0 4 at rest and 3 in the snapshot. So those four gaps may not all end on the same level. With 3 empty levels passed over in each, and the same filled ones, the gaps would be 4.07, 5.27, 7.00 and 7.07 eV. Our DFT code is version 0.2.0, and VASP is version 6.6.1, in our patched build r10. PET-MAD gives forces in two ways, as the gradient of its energy and by a quicker direct prediction, which needn't agree with it. This cell was quenched with the gradient, and the glasses in the method's own check against measurements with the direct forces. The optical permittivity is from r²SCAN in VASP.", "check_against_measurements": {"summary": "Barriers for holes were compared with 18 photoemission values from three groups, mostly of simple oxides on GaN. A change of insulator within one group's values was 0.63 eV off, against 1.03 eV for predicting no change, but among the metal oxides alone it was hardly better than predicting no change. Barriers for electrons failed the same check (1.6 eV off, no better than no change), and oxynitrides, the interface's own dipole and the other properties are unchecked.", "properties": {"barrier for holes": {"bar": "missed, with an error in a change of 0.63 eV, where 0.5 was allowed and predicting no change gives 1.03", "least_change_taken_as_resolved": "0.65 eV"}}, "failed": {"barrier for electrons": "an error in a change of 1.63 eV, against a bar of 0.50 and 1.60 for predicting no change"}}, "known_limit": "Against 12 measured cases on GaN and SiC, ten of this method's conduction edges were within about 0.8 eV, as often high as low. MgO's was about 3 eV too low, and that of an oxide of Al and Ti 1.5 eV too high. So a change in the barrier for electrons between insulators was no better than predicting none.", "caveats": ["By our own rule, a cell is partly crystallised if its cations' strongest Bragg peak is over half a perfect crystal's. Glassy ones have 0.15 to 0.4 of it, and some lie between.", "The hybrid's gaps of these glasses can miss those of real films by about 2 eV either way. Silica's is 9.9 eV against a measured 8.9 (Afanas'ev and Stesmans, 2000), and MgO's barriers on GaN are 2.3 eV for holes and 0.1 for electrons, against a measured 1.2 and 2.8 (Supardan and colleagues, 2019)."], "quench_ps": 14.1, "partly_crystallised": false, "density_g_cm3": 3.203, "optical_permittivity_zz": 2.908, "gap_ev": {"r2scan": 4.281, "hse06": 5.464, "dielectric_dependent_pbe0": 7.187, "dielectric_dependent_pbe0_with_vibrations": 7.068}, "cations": {"Al": {"anions_around": 4.366, "median_bond_angstrom": 1.803}, "Nb": {"anions_around": 5.4, "median_bond_angstrom": 1.956}}, "largest_force_left_ev_angstrom": 0.05, "structure_from_learned_potential": {"lattice_angstrom": [[11.286, 0.0, 0.0], [0.0, 11.286, 0.0], [0.0, 0.0, 11.286]], "sites_fractional": [["O", 0.5175, 0.102, 0.8291], ["Al", 0.4628, 0.7191, 0.6677], ["O", 0.1415, 0.3177, 0.328], ["O", 0.5178, 0.3259, 0.7135], ["Al", 0.0426, 0.1383, 0.9948], ["O", 0.2086, 0.4881, 0.7795], ["Al", 0.4318, 0.245, 0.8349], ["O", 0.915, 0.1461, 0.9057], ["O", 0.7651, 0.8396, 0.3907], ["Al", 0.9086, 0.2252, 0.7616], ["O", 0.0845, 0.452, 0.1278], ["O", 0.5247, 0.8956, 0.9766], ["O", 0.6801, 0.3943, 0.5498], ["Nb", 0.6065, 0.1451, 0.3941], ["O", 0.2298, 0.1172, 0.1848], ["O", 0.297, 0.8611, 0.936], ["O", 0.7899, 0.8462, 0.0487], ["O", 0.2799, 0.5805, 0.0195], ["Al", 0.7495, 0.4329, 0.9586], ["Al", 0.8186, 0.8601, 0.8934], ["O", 0.0458, 0.3162, 0.7644], ["O", 0.6673, 0.0688, 0.0246], ["O", 0.9984, 0.1183, 0.3615], ["O", 0.7103, 0.4722, 0.808], ["O", 0.0966, 0.4971, 0.5709], ["Al", 0.435, 0.8182, 0.8795], ["Al", 0.8269, 0.3332, 0.5077], ["O", 0.8918, 0.5852, 0.2041], ["Al", 0.4053, 0.9459, 0.477], ["Al", 0.6044, 0.3492, 0.1712], ["O", 0.9847, 0.7286, 0.4274], ["Al", 0.5073, 0.0575, 0.9951], ["O", 0.5367, 0.0005, 0.4036], ["Al", 0.3682, 0.4483, 0.0412], ["Al", 0.8251, 0.4725, 0.2855], ["O", 0.4952, 0.8634, 0.7429], ["O", 0.8885, 0.4567, 0.4261], ["Al", 0.2018, 0.3263, 0.8309], ["O", 0.849, 0.3511, 0.6689], ["Al", 0.3007, 0.6825, 0.1503], ["O", 0.2966, 0.3532, 0.1439], ["O", 0.319, 0.5634, 0.2618], ["O", 0.3452, 0.6135, 0.6012], ["Al", 0.7303, 0.6158, 0.7408], ["O", 0.7094, 0.6346, 0.4325], ["Al", 0.2828, 0.2158, 0.0697], ["O", 0.0131, 0.1963, 0.1387], ["Al", 0.3162, 0.9878, 0.2271], ["O", 0.2923, 0.2132, 0.7609], ["Al", 0.7502, 0.1203, 0.9047], ["Al", 0.2041, 0.442, 0.2434], ["O", 0.973, 0.8571, 0.8603], ["O", 0.3257, 0.8353, 0.1825], ["O", 0.4124, 0.1855, 0.9911], ["O", 0.8076, 0.7155, 0.8346], ["Al", 0.8064, 0.6808, 0.0923], ["Al", 0.1127, 0.1761, 0.2703], ["O", 0.2994, 0.9836, 0.3763], ["O", 0.1021, 0.9982, 0.0034], ["O", 0.1618, 0.2381, 0.9636], ["O", 0.6527, 0.044, 0.6116], ["O", 0.8958, 0.393, 0.9826], ["Al", 0.5821, 0.6033, 0.1085], ["Nb", 0.9761, 0.4702, 0.6869], ["O", 0.9861, 0.2928, 0.5133], ["O", 0.5028, 0.705, 0.3345], ["O", 0.6706, 0.4413, 0.293], ["Al", 0.258, 0.6146, 0.8656], ["O", 0.4641, 0.7002, 0.086], ["O", 0.776, 0.2088, 0.4211], ["Al", 0.5272, 0.0125, 0.6994], ["Al", 0.6479, 0.7649, 0.3176], ["Al", 0.0511, 0.4102, 0.4311], ["O", 0.951, 0.6738, 0.0194], ["O", 0.5066, 0.4654, 0.1144], ["O", 0.1081, 0.5271, 0.3461], ["O", 0.7639, 0.9841, 0.8187], ["O", 0.5718, 0.2196, 0.251], ["O", 0.1367, 0.7147, 0.8535], ["O", 0.3952, 0.0333, 0.6109], ["Al", 0.2585, 0.0952, 0.6619], ["Al", 0.2478, 0.4955, 0.6272], ["O", 0.1852, 0.9876, 0.7547], ["Al", 0.0165, 0.1408, 0.5226], ["Al", 0.7178, 0.9641, 0.136], ["O", 0.2397, 0.7261, 0.4137], ["O", 0.5101, 0.2351, 0.484], ["O", 0.3927, 0.6798, 0.8165], ["Nb", 0.1469, 0.8979, 0.8811], ["O", 0.4408, 0.0168, 0.1374], ["O", 0.6724, 0.324, 0.0363], ["O", 0.1333, 0.695, 0.1899], ["O", 0.981, 0.5482, 0.8223], ["O", 0.8421, 0.8583, 0.6141], ["O", 0.4332, 0.7962, 0.5259], ["O", 0.9093, 0.1088, 0.6434], ["O", 0.6026, 0.6526, 0.6684], ["Al", 0.0293, 0.5974, 0.1276], ["Al", 0.4776, 0.8575, 0.1261], ["Al", 0.1098, 0.6821, 0.3474], ["Al", 0.9671, 0.3483, 0.1071], ["O", 0.7092, 0.5756, 0.0159], ["O", 0.6097, 0.8796, 0.2102], ["O", 0.8717, 0.3298, 0.2322], ["O", 0.6882, 0.6734, 0.1992], ["O", 0.1585, 0.1147, 0.553], ["O", 0.3535, 0.3763, 0.9039], ["O", 0.7418, 0.2295, 0.7963], ["Al", 0.4558, 0.3585, 0.564], ["Al", 0.9751, 0.697, 0.868], ["O", 0.4807, 0.4898, 0.4646], ["O", 0.7835, 0.0617, 0.2328], ["Al", 0.8659, 0.1745, 0.2884], ["Al", 0.6761, 0.3512, 0.7123], ["Al", 0.6327, 0.4999, 0.4404], ["Al", 0.7915, 0.9995, 0.6605], ["Nb", 0.8383, 0.7405, 0.498], ["Nb", 0.3819, 0.647, 0.4264], ["O", 0.8548, 0.5935, 0.6337], ["O", 0.3048, 0.3692, 0.5716]]}, "structure_after_r2scan": {"lattice_angstrom": [[11.29, -0.092, -0.084], [-0.092, 11.193, 0.225], [-0.084, 0.225, 11.307]], "sites_fractional": [["O", 0.5148, 0.109, 0.8289], ["Al", 0.4645, 0.7196, 0.6754], ["O", 0.144, 0.317, 0.3297], ["O", 0.5165, 0.3346, 0.7125], ["Al", 0.044, 0.1328, 0.999], ["O", 0.1941, 0.4892, 0.7737], ["Al", 0.4317, 0.2526, 0.8338], ["O", 0.916, 0.1403, 0.9061], ["O", 0.772, 0.8404, 0.3796], ["Al", 0.9091, 0.223, 0.7609], ["O", 0.082, 0.4538, 0.1251], ["O", 0.5116, 0.9096, 0.9776], ["O", 0.6838, 0.3856, 0.5462], ["Nb", 0.599, 0.1502, 0.4154], ["O", 0.2302, 0.115, 0.1894], ["O", 0.2889, 0.8276, 0.9558], ["O", 0.7901, 0.8458, 0.0442], ["O", 0.2743, 0.5798, 0.0182], ["Al", 0.7464, 0.4345, 0.9583], ["Al", 0.8212, 0.8592, 0.8904], ["O", 0.047, 0.3128, 0.7652], ["O", 0.6688, 0.0714, 0.022], ["O", 0.0001, 0.1172, 0.3665], ["O", 0.712, 0.4711, 0.8047], ["O", 0.0951, 0.5044, 0.5645], ["Al", 0.4353, 0.8011, 0.8993], ["Al", 0.8322, 0.3278, 0.5093], ["O", 0.8899, 0.5856, 0.2019], ["Al", 0.4028, 0.9471, 0.4833], ["Al", 0.6012, 0.3518, 0.175], ["O", 0.9899, 0.7314, 0.4236], ["Al", 0.5075, 0.0667, 0.996], ["O", 0.5332, 0.0028, 0.4064], ["Al", 0.3654, 0.4499, 0.0381], ["Al", 0.8273, 0.4666, 0.2831], ["O", 0.4947, 0.8584, 0.7574], ["O", 0.8897, 0.4537, 0.4239], ["Al", 0.2016, 0.3241, 0.8307], ["O", 0.8552, 0.3551, 0.6684], ["Al", 0.2944, 0.6871, 0.1423], ["O", 0.2939, 0.3523, 0.1418], ["O", 0.3177, 0.5663, 0.2566], ["O", 0.3513, 0.6109, 0.6026], ["Al", 0.7343, 0.617, 0.735], ["O", 0.7109, 0.6364, 0.4299], ["Al", 0.2846, 0.2134, 0.0722], ["O", 0.02, 0.1975, 0.1379], ["Al", 0.319, 0.9865, 0.2327], ["O", 0.2933, 0.2177, 0.759], ["Al", 0.7523, 0.1146, 0.9004], ["Al", 0.2047, 0.4427, 0.2401], ["O", 0.9747, 0.8609, 0.8589], ["O", 0.3345, 0.8326, 0.1906], ["O", 0.4142, 0.1945, 0.9914], ["O", 0.8089, 0.718, 0.8278], ["Al", 0.8056, 0.6807, 0.0898], ["Al", 0.1146, 0.1747, 0.2728], ["O", 0.2957, 0.9798, 0.3807], ["O", 0.1037, 0.9913, 0.011], ["O", 0.1654, 0.2321, 0.9624], ["O", 0.6462, 0.048, 0.6115], ["O", 0.8902, 0.3885, 0.9829], ["Al", 0.5808, 0.6072, 0.0977], ["Nb", 0.984, 0.4715, 0.6902], ["O", 0.9911, 0.2902, 0.5158], ["O", 0.5041, 0.7126, 0.3352], ["O", 0.6723, 0.4416, 0.293], ["Al", 0.2506, 0.6137, 0.8633], ["O", 0.4672, 0.709, 0.0638], ["O", 0.7771, 0.2009, 0.4249], ["Al", 0.525, 0.0103, 0.7094], ["Al", 0.6532, 0.7612, 0.3135], ["Al", 0.0534, 0.4103, 0.4301], ["O", 0.9493, 0.6744, 0.0149], ["O", 0.5026, 0.4697, 0.1144], ["O", 0.1053, 0.5279, 0.3372], ["O", 0.7592, 0.9815, 0.8141], ["O", 0.5761, 0.2225, 0.2655], ["O", 0.1303, 0.7123, 0.8423], ["O", 0.3947, 0.03, 0.6166], ["Al", 0.2627, 0.0938, 0.6686], ["Al", 0.2442, 0.4995, 0.6243], ["O", 0.204, 0.9857, 0.7736], ["Al", 0.0178, 0.1372, 0.5258], ["Al", 0.7249, 0.9644, 0.1324], ["O", 0.2413, 0.721, 0.4131], ["O", 0.4925, 0.2346, 0.4931], ["O", 0.3894, 0.6719, 0.8177], ["Nb", 0.1487, 0.8912, 0.8923], ["O", 0.4404, 0.0241, 0.1418], ["O", 0.6643, 0.3299, 0.0404], ["O", 0.1317, 0.702, 0.1837], ["O", 0.971, 0.5456, 0.8238], ["O", 0.8399, 0.863, 0.6052], ["O", 0.4356, 0.7974, 0.5304], ["O", 0.9062, 0.1096, 0.644], ["O", 0.604, 0.6557, 0.668], ["Al", 0.0276, 0.5993, 0.1272], ["Al", 0.479, 0.8651, 0.1281], ["Al", 0.1109, 0.6837, 0.343], ["Al", 0.9664, 0.3457, 0.1067], ["O", 0.7076, 0.5791, 0.0092], ["O", 0.6141, 0.882, 0.2071], ["O", 0.8739, 0.3256, 0.2333], ["O", 0.6843, 0.6729, 0.1929], ["O", 0.1562, 0.1038, 0.564], ["O", 0.35, 0.3849, 0.8983], ["O", 0.7426, 0.2275, 0.7919], ["Al", 0.4479, 0.3627, 0.5649], ["Al", 0.9716, 0.6968, 0.8621], ["O", 0.4847, 0.4912, 0.4643], ["O", 0.807, 0.0561, 0.2175], ["Al", 0.8647, 0.1691, 0.2933], ["Al", 0.6768, 0.3525, 0.7099], ["Al", 0.6368, 0.4979, 0.4376], ["Al", 0.7872, 0.9991, 0.6562], ["Nb", 0.844, 0.7431, 0.4936], ["Nb", 0.3863, 0.6504, 0.4286], ["O", 0.8577, 0.5988, 0.6288], ["O", 0.297, 0.3747, 0.5671]]}, "run_times": ["r²SCAN and HSE06 on the channel's crystal in our DFT code (8 atoms): 8 s on 16 vCPUs (Intel Xeon).", "melt and quench of the insulator on the channel with PET-MAD, 10 runs (289 atoms): 871 to 1,598 s each on 16 vCPUs (AMD EPYC, Intel Xeon).", "r²SCAN relaxation of the stack in our DFT code, 10 runs (385 atoms): 199 to 617 s each on 16 vCPUs (AMD EPYC, Intel Xeon).", "melt, quench and vibrations of the glass with PET-MAD, on its energy's gradient, 6 runs (120 atoms): 4,209 to 6,207 s each on 4 vCPUs (AMD EPYC).", "r²SCAN relaxation of the glass in our DFT code, 6 runs (120 atoms): 85 to 287 s each on 16 vCPUs (AMD EPYC, Intel Xeon).", "levels of the glass in our DFT code, once with HSE06 and twice with dielectric-dependent PBE0, 6 runs (120 atoms): 135 to 245 s each on 16 vCPUs (AMD EPYC)."]}